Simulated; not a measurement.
{"series": "exchange with a surface group, as the crystal changes (reaction: Ga(C₂H₅)₃(g) + NH₂* → NH(Ga(C₂H₅)₂)* + C₂H₆(g); face: (0001); cover of the other sites: H; other atom's group: H)", "what_changes": "the crystal", "about": "These values are gathered from the members' own records, and the series may have further members that aren't given here. A pair of members is compared in the methods that have both. The methods disagree on it if two put it in opposite orders, each by more than any stated margin, and it's otherwise too close to tell if one is within that margin. Signs are counted likewise. A percentage is null where the mean size is within the margin. Agreement between methods doesn't show that they're right.", "quantities": [{"quantity": "the barrier from the lowest earlier minimum on the surface to the saddle, in eV", "methods_and_checks": ["Plane-wave PAW DFT on slabs in the DFT code, with no zero-point terms. A learned potential proposed the structures, r²SCAN+rVV10 converged them, and any other method is a single point on those. This sort of step hasn't been checked against measurements. Where 17 of our saddles' energies from the gas were set against experiments, mostly for small molecules on silicon and metals, r²SCAN+rVV10 was off by 0.38 eV on average (70% of their mean size), and too low in 16. On the same structures the error was 0.30 eV (55%) in rev-vdW-DF2, 0.28 eV (51%) in RPBE. RPBE has no dispersion term, so can put a state that dispersion binds, as it does a large adsorbed molecule, far too high. The methods' agreement is therefore also counted without it."], "members": [{"member": "AlN, at a surface Al atom, with one top atom in four uncovered", "note": "Its own record lists a doubt. Its path starts with one bond already parted, for which no saddle was located.", "r²SCAN+rVV10": 1.3, "HSE06-D3(BJ)": 1.37, "rev-vdW-DF2": 1.24, "RPBE": 1.25, "ωB97M-V": 1.51}, {"member": "InN, at a surface In atom, with one top atom in four uncovered", "note": "Its own record lists a doubt. Its path starts with one bond already parted, for which no saddle was located.", "r²SCAN+rVV10": 1.79, "HSE06-D3(BJ)": 1.9, "rev-vdW-DF2": 1.71, "RPBE": 1.78}], "agreement": {"margin": 0.03, "all methods but RPBE": {"on_each_member's_sign": {"agree": 2, "disagree": 0}, "on_each_pair's_order": {"agree": 1, "disagree": 0}}, "all methods": {"on_each_member's_sign": {"agree": 2, "disagree": 0}, "on_each_pair's_order": {"agree": 1, "disagree": 0}}, "HSE06-D3(BJ) against r²SCAN+rVV10": {"on_each_member's_sign": {"agree": 2, "disagree": 0}, "on_each_pair's_order": {"agree": 1, "disagree": 0}, "mean_difference": 0.09, "mean_absolute_difference_as_percent_of_the_mean_size": 5.8, "mean_absolute_difference_in_changes_between_members_as_percent_of_their_mean_size": 8.2}, "rev-vdW-DF2 against r²SCAN+rVV10": {"on_each_member's_sign": {"agree": 2, "disagree": 0}, "on_each_pair's_order": {"agree": 1, "disagree": 0}, "mean_difference": -0.07, "mean_absolute_difference_as_percent_of_the_mean_size": 4.5, "mean_absolute_difference_in_changes_between_members_as_percent_of_their_mean_size": 4.1}, "RPBE against r²SCAN+rVV10": {"on_each_member's_sign": {"agree": 2, "disagree": 0}, "on_each_pair's_order": {"agree": 1, "disagree": 0}, "mean_difference": -0.03, "mean_absolute_difference_as_percent_of_the_mean_size": 1.9, "mean_absolute_difference_in_changes_between_members_as_percent_of_their_mean_size": 8.2}}}, {"quantity": "the largest rise on the whole way from the reactants to the products, any desorption included, in eV", "methods_and_checks": ["Plane-wave PAW DFT on slabs in the DFT code, with no zero-point terms. A learned potential proposed the structures, r²SCAN+rVV10 converged them, and any other method is a single point on those. This sort of step hasn't been checked against measurements. Where 17 of our saddles' energies from the gas were set against experiments, mostly for small molecules on silicon and metals, r²SCAN+rVV10 was off by 0.38 eV on average (70% of their mean size), and too low in 16. On the same structures the error was 0.30 eV (55%) in rev-vdW-DF2, 0.28 eV (51%) in RPBE. RPBE has no dispersion term, so can put a state that dispersion binds, as it does a large adsorbed molecule, far too high. The methods' agreement is therefore also counted without it."], "members": [{"member": "AlN, at a surface Al atom, with one top atom in four uncovered", "note": "Its own record lists a doubt. Its path starts with one bond already parted, for which no saddle was located.", "r²SCAN+rVV10": 1.64, "HSE06-D3(BJ)": 1.8, "rev-vdW-DF2": 1.51, "RPBE": 1.25, "ωB97M-V": 1.74}, {"member": "InN, at a surface In atom, with one top atom in four uncovered", "note": "Its own record lists a doubt. Its path starts with one bond already parted, for which no saddle was located.", "r²SCAN+rVV10": 1.79, "HSE06-D3(BJ)": 1.9, "rev-vdW-DF2": 1.71, "RPBE": 1.78}], "agreement": {"margin": 0.03, "all methods but RPBE": {"on_each_member's_sign": {"agree": 2, "disagree": 0}, "on_each_pair's_order": {"agree": 1, "disagree": 0}}, "all methods": {"on_each_member's_sign": {"agree": 2, "disagree": 0}, "on_each_pair's_order": {"agree": 1, "disagree": 0}}, "HSE06-D3(BJ) against r²SCAN+rVV10": {"on_each_member's_sign": {"agree": 2, "disagree": 0}, "on_each_pair's_order": {"agree": 1, "disagree": 0}, "mean_difference": 0.135, "mean_absolute_difference_as_percent_of_the_mean_size": 7.9, "mean_absolute_difference_in_changes_between_members_as_percent_of_their_mean_size": 33.3}, "rev-vdW-DF2 against r²SCAN+rVV10": {"on_each_member's_sign": {"agree": 2, "disagree": 0}, "on_each_pair's_order": {"agree": 1, "disagree": 0}, "mean_difference": -0.105, "mean_absolute_difference_as_percent_of_the_mean_size": 6.1, "mean_absolute_difference_in_changes_between_members_as_percent_of_their_mean_size": 33.3}, "RPBE against r²SCAN+rVV10": {"on_each_member's_sign": {"agree": 2, "disagree": 0}, "on_each_pair's_order": {"agree": 1, "disagree": 0}, "mean_difference": -0.2, "mean_absolute_difference_as_percent_of_the_mean_size": 11.7, "mean_absolute_difference_in_changes_between_members_as_percent_of_their_mean_size": 253.3}}}, {"quantity": "the saddle's energy from the gas, in eV", "methods_and_checks": ["Plane-wave PAW DFT on slabs in the DFT code, with no zero-point terms. A learned potential proposed the structures, r²SCAN+rVV10 converged them, and any other method is a single point on those. This sort of step hasn't been checked against measurements. Where 17 of our saddles' energies from the gas were set against experiments, mostly for small molecules on silicon and metals, r²SCAN+rVV10 was off by 0.38 eV on average (70% of their mean size), and too low in 16. On the same structures the error was 0.30 eV (55%) in rev-vdW-DF2, 0.28 eV (51%) in RPBE. RPBE has no dispersion term, so can put a state that dispersion binds, as it does a large adsorbed molecule, far too high. The methods' agreement is therefore also counted without it."], "members": [{"member": "AlN, at a surface Al atom, with one top atom in four uncovered", "note": "Its own record lists a doubt. Its path starts with one bond already parted, for which no saddle was located. Its saddle is very loose, or another motion's.", "r²SCAN+rVV10": -1.14, "HSE06-D3(BJ)": -1.29, "rev-vdW-DF2": -0.99, "RPBE": 0.29, "ωB97M-V": -1.13}, {"member": "InN, at a surface In atom, with one top atom in four uncovered", "note": "Its own record lists a doubt. Its path starts with one bond already parted, for which no saddle was located.", "r²SCAN+rVV10": -0.75, "HSE06-D3(BJ)": -0.87, "rev-vdW-DF2": -0.49, "RPBE": 0.86}], "agreement": {"margin": 0.03, "all methods but RPBE": {"on_each_member's_sign": {"agree": 2, "disagree": 0}, "on_each_pair's_order": {"agree": 1, "disagree": 0}}, "all methods": {"on_each_member's_sign": {"agree": 0, "disagree": 2}, "on_each_pair's_order": {"agree": 1, "disagree": 0}}, "HSE06-D3(BJ) against r²SCAN+rVV10": {"on_each_member's_sign": {"agree": 2, "disagree": 0}, "on_each_pair's_order": {"agree": 1, "disagree": 0}, "mean_difference": -0.135, "mean_absolute_difference_as_percent_of_the_mean_size": 14.3, "mean_absolute_difference_in_changes_between_members_as_percent_of_their_mean_size": 7.7}, "rev-vdW-DF2 against r²SCAN+rVV10": {"on_each_member's_sign": {"agree": 2, "disagree": 0}, "on_each_pair's_order": {"agree": 1, "disagree": 0}, "mean_difference": 0.205, "mean_absolute_difference_as_percent_of_the_mean_size": 21.7, "mean_absolute_difference_in_changes_between_members_as_percent_of_their_mean_size": 28.2}, "RPBE against r²SCAN+rVV10": {"on_each_member's_sign": {"agree": 0, "disagree": 2}, "on_each_pair's_order": {"agree": 1, "disagree": 0}, "mean_difference": 1.52, "mean_absolute_difference_as_percent_of_the_mean_size": 160.8, "mean_absolute_difference_in_changes_between_members_as_percent_of_their_mean_size": 46.2}}}, {"quantity": "the reaction energy, in eV", "methods_and_checks": ["Plane-wave PAW DFT on slabs in the DFT code, with no zero-point terms. A learned potential proposed the structures, r²SCAN+rVV10 converged them, and any other method is a single point on those. This sort of step hasn't been checked against measurements. Where 17 of our saddles' energies from the gas were set against experiments, mostly for small molecules on silicon and metals, r²SCAN+rVV10 was off by 0.38 eV on average (70% of their mean size), and too low in 16. On the same structures the error was 0.30 eV (55%) in rev-vdW-DF2, 0.28 eV (51%) in RPBE. RPBE has no dispersion term, so can put a state that dispersion binds, as it does a large adsorbed molecule, far too high. The methods' agreement is therefore also counted without it."], "members": [{"member": "AlN, at a surface Al atom, with one top atom in four uncovered", "note": "Its own record lists a doubt.", "r²SCAN+rVV10": -1.6, "HSE06-D3(BJ)": -1.73, "rev-vdW-DF2": -1.47, "RPBE": -0.77, "ωB97M-V": -1.59}, {"member": "InN, at a surface In atom, with one top atom in four uncovered", "note": "Its own record lists a doubt.", "r²SCAN+rVV10": -1.44, "HSE06-D3(BJ)": -1.52, "rev-vdW-DF2": -1.27, "RPBE": -0.6}], "agreement": {"margin": 0.03, "all methods but RPBE": {"on_each_member's_sign": {"agree": 2, "disagree": 0}, "on_each_pair's_order": {"agree": 1, "disagree": 0}}, "all methods": {"on_each_member's_sign": {"agree": 2, "disagree": 0}, "on_each_pair's_order": {"agree": 1, "disagree": 0}}, "HSE06-D3(BJ) against r²SCAN+rVV10": {"on_each_member's_sign": {"agree": 2, "disagree": 0}, "on_each_pair's_order": {"agree": 1, "disagree": 0}, "mean_difference": -0.105, "mean_absolute_difference_as_percent_of_the_mean_size": 6.9, "mean_absolute_difference_in_changes_between_members_as_percent_of_their_mean_size": 31.2}, "rev-vdW-DF2 against r²SCAN+rVV10": {"on_each_member's_sign": {"agree": 2, "disagree": 0}, "on_each_pair's_order": {"agree": 1, "disagree": 0}, "mean_difference": 0.15, "mean_absolute_difference_as_percent_of_the_mean_size": 9.9, "mean_absolute_difference_in_changes_between_members_as_percent_of_their_mean_size": 25.0}, "RPBE against r²SCAN+rVV10": {"on_each_member's_sign": {"agree": 2, "disagree": 0}, "on_each_pair's_order": {"agree": 1, "disagree": 0}, "mean_difference": 0.835, "mean_absolute_difference_as_percent_of_the_mean_size": 54.9, "mean_absolute_difference_in_changes_between_members_as_percent_of_their_mean_size": 6.2}}}]}